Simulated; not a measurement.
{"title": "Hydrogen abstraction by a radical, on AlN(10-10), with one NH₂ on each top Al and one H on each top N: first AlEt₃ monomer binds at N–H and loses Et as C₂H₆; and in this step the radical NH₂ takes a hydrogen from the grafted group's Et", "sort": "hydrogen abstraction by a radical", "process": "Steps of this sort occur in a plasma's half-cycle of atomic layer deposition. These molecules and this surface are one of many combinations that were calculated for comparison, and need not be a working process.", "equation": "N–AlEt₂* + NH₂ → N–AlEt(CH₂CH₂)* + NH₃", "notation": "A star marks what is bound to the surface. The atoms before a grafted atom count the surface's hydrogens that its ligands have taken, and it may be bonded to more. Et is ethyl.", "surface": "AlN(10-10), with one NH₂ on each top Al and one H on each top N, carrying the product of N–H* + AlEt₃ → N–AlEt₂* + C₂H₆. Its Al atom is bonded to one N and one NH₂ of the face's own", "molecules": ["AlEt₃, triethylaluminium", "NH₂, amino radical"], "series": [{"series": "on several surfaces: first AlEt₃ monomer binds at X–H and loses Et as C₂H₆; and in this step the radical NH₂ takes a hydrogen from the grafted group's Et", "what_changes": "the surface", "here": "AlN(10-10), with one NH₂ on each top Al and one H on each top N"}, {"series": "on AlN(10-10), with one NH₂ on each top Al and one H on each top N: first AlL₃ binds at N–H and loses L as HL; and in this step the radical NH₂ takes a hydrogen from the grafted group's L", "what_changes": "the ligand L", "here": "Et"}, {"series": "on AlN(10-10), with one NH₂ on each top Al and one H on each top N: first AlEt₃ monomer binds at N–H and loses Et as C₂H₆; and in this step the radical R takes a hydrogen from the grafted group's Et", "what_changes": "the radical R", "here": "NH₂"}], "method": {"slab": "The slab was cut from the bulk crystal, with 4 bilayers and the same ending on its back. That and the lowest 2 bilayers are held. The best arrangements from annealing with the learned potential PET-MAD-S were at most 0.01 eV lower in DFT. The cell has r²SCAN+rVV10's own lattice constants. For this record DFT relaxed all but the 72 held atoms of the slab's 158 (Al₄₉C₄H₄₅N₆₀), in a periodic cell of 10.56 by 9.95 Å at 118° (0.93 nm²) that is 32.5 Å high. Any DFT that went into making the slab beforehand, as for its lattice constants, was done in our DFT code, another plane-wave PAW code.", "dft": "Plane-wave PAW DFT in VASP 6.6.1, with a cutoff of 500 eV, the Γ point alone, Gaussian smearing of 0.01 eV and a dipole correction. Each gas is one molecule in a box, at the same cutoff. The PAW datasets are VASP's Al, C_GW_new, H_GW and N_GW_new, whose projectors are applied in real space on slabs. Structures were converged on r²SCAN+rVV10's own forces, to 0.03 eV/Å unless a doubt says otherwise, by our optimiser, in which a learned potential only chooses the next point. Each energy is then a single point from a fresh start, with its total moment held at a whole number. Where a closed shell on a slab had orbitals that polarise easily, or a narrow gap, a start with opposed moments was tried too, and a triplet if that won, if the gap was narrow or, in r²SCAN+rVV10, if one atom had filled and empty levels close together. A molecule with a small gap was tried at other total moments. Other methods began from r²SCAN+rVV10's moments, and on a slab kept an open shell's total. The lowest state is given, and that search can miss a lower one. The values in HSE06-D3(BJ), rev-vdW-DF2 and RPBE are such single points on r²SCAN+rVV10's structures, and not those methods' own minima or saddles. RPBE has no dispersion term, so can put a state that dispersion binds, as it does a large adsorbed molecule, far too high. Short launches in RPBE start each run, seed its spins, and print the charges of r²SCAN+rVV10's orbitals, which they then hold still. Their energies and forces, of which VASP can warn, aren't used.", "search": "The radical was set down by rule at the 2 most open sites, and the path was sought in DFT from there, with no wider search. Each saddle has a negative curvature in DFT, and was followed down on both sides. Another path, or another reaction altogether, may exist.", "zero_point_terms": "They are harmonic, from the vibrations of 10 atoms at and around the reacting bonds, with all the others held. Each is for r²SCAN+rVV10's own states, and needn't suit a method whose value is between others. DFT's are from central differences of 0.03 Å, which soften the turning of an X–H, so that a free H₂'s or HF's reads up to about 200i cm⁻¹. "}, "known_errors": ["This sort of step hasn't been checked against measurements. Where 17 of our saddles' energies from the gas were set against experiments, mostly for small molecules on silicon and metals, r²SCAN+rVV10 was off by 0.38 eV on average (70% of their mean size), and too low in 16. On the same structures the error was 0.30 eV (55%) in rev-vdW-DF2, 0.28 eV (51%) in RPBE. These checks, and any counts of repeated searches, are from calculations in our DFT code, another code. On our DFT code's structures for 81 cases, VASP's barriers and energies differed from that code's by a mean 0.016 eV in r²SCAN+rVV10 (1.4% of their mean size), by 0.009 eV or less in HSE06-D3(BJ) and RPBE (under 1%), and by 0.031 eV in rev-vdW-DF2 (3%). In the 38 quickest of 64 cases that were repeated whole, r²SCAN+rVV10's values differed by a median 0.013 eV (1%). But three of those searches ended with another path or site, and had values up to fourfold, or 1.5 eV, apart.", "In our DFT code, a finer k-mesh moved barriers and reaction energies by under 0.01 eV on average (under 1%), and by 0.17 eV at most.", "Energies are electronic ones, extrapolated to no smearing, with no zero-point, thermal or entropy terms and no spin–orbit coupling. They hold for this slab and coverage, and the slab's size wasn't varied for this case."], "reacting_bonds": {"site_and_mechanism": "from a CH₃ bonded to one C", "bonds_to_form": ["N159–H156"], "bonds_to_break": ["C152–H156"]}, "outcome": "One saddle was found on the path. The path's largest rise is from the path's end to the products apart.", "values": [{"quantity": "barrier", "definition": "The energy of the saddle less that of the path's start.", "eV": {"r²SCAN+rVV10": 0.31, "HSE06-D3(BJ)": 0.35, "rev-vdW-DF2": 0.15, "RPBE": 0.02}, "agreement": "The slab's 3 methods with dispersion span 0.20 eV, or 65% of r²SCAN+rVV10's value.", "zero_point_term_to_add_eV": {"r²SCAN+rVV10": -0.09}}, {"quantity": "saddle's energy from the gas", "definition": "The energy of the saddle less that of the reactants apart. It's negative where the saddle lies below the gas's level.", "eV": {"r²SCAN+rVV10": -0.1, "HSE06-D3(BJ)": -0.02, "rev-vdW-DF2": -0.27, "RPBE": 0.05}, "agreement": "The slab's 3 methods with dispersion agree on the sign, and span 0.25 eV. RPBE, without dispersion, has the opposite sign to r²SCAN+rVV10.", "zero_point_term_to_add_eV": {"r²SCAN+rVV10": -0.02}}, {"quantity": "reverse barrier", "definition": "The energy of the saddle less that of the path's end.", "eV": {"r²SCAN+rVV10": 0.99, "HSE06-D3(BJ)": 1.07, "rev-vdW-DF2": 0.86, "RPBE": 0.75}, "agreement": "The slab's 3 methods with dispersion span 0.21 eV, or 21% of r²SCAN+rVV10's value.", "zero_point_term_to_add_eV": {"r²SCAN+rVV10": -0.11}}, {"quantity": "largest rise", "definition": "Each method's own largest rise from one state to a later one, between the reactants and the products, among the states that it calculated. In r²SCAN+rVV10 it's from the path's end to the products apart.", "eV": {"r²SCAN+rVV10": 0.44, "HSE06-D3(BJ)": 0.44, "rev-vdW-DF2": 0.4, "RPBE": 0.05}, "agreement": "The slab's 3 methods with dispersion span 0.04 eV, or 9% of r²SCAN+rVV10's value.", "zero_point_term_to_add_eV": {"r²SCAN+rVV10": -0.06}}, {"quantity": "adsorption energy", "definition": "The energy of the path's start less that of the reactants apart. It's negative where the gas binds, before it reacts. That state is only where the aimed path led, and no other place was searched.", "eV": {"r²SCAN+rVV10": -0.41, "HSE06-D3(BJ)": -0.36, "rev-vdW-DF2": -0.42, "RPBE": 0.03}, "agreement": "The slab's 3 methods with dispersion agree on the sign, and span 0.06 eV, or 15% of r²SCAN+rVV10's value.", "zero_point_term_to_add_eV": {"r²SCAN+rVV10": 0.08}}, {"quantity": "reaction energy", "definition": "The energy of the products apart less that of the reactants apart. It's negative where the step releases energy. The surface after was relaxed from this path's end, and may not be in its lowest form.", "eV": {"r²SCAN+rVV10": -0.66, "HSE06-D3(BJ)": -0.65, "rev-vdW-DF2": -0.73, "RPBE": -0.68}, "agreement": "The slab's 3 methods with dispersion agree on the sign, and span 0.08 eV, or 12% of r²SCAN+rVV10's value. RPBE, without dispersion, has the same sign as r²SCAN+rVV10.", "zero_point_term_to_add_eV": {"r²SCAN+rVV10": 0.03}}, {"quantity": "reaction energy before anything leaves", "definition": "The energy of the path's end less that of the reactants apart.", "eV": {"r²SCAN+rVV10": -1.1, "HSE06-D3(BJ)": -1.09, "rev-vdW-DF2": -1.13, "RPBE": -0.7}, "agreement": "The slab's 3 methods with dispersion agree on the sign, and span 0.04 eV, or 4% of r²SCAN+rVV10's value. RPBE, without dispersion, has the same sign as r²SCAN+rVV10.", "zero_point_term_to_add_eV": {"r²SCAN+rVV10": 0.09}}, {"quantity": "desorption energy of what leaves", "definition": "The energy of the products apart less that of the path's end. It includes the surface's relaxation afterwards, and no barrier to it was searched for.", "eV": {"r²SCAN+rVV10": 0.44, "HSE06-D3(BJ)": 0.44, "rev-vdW-DF2": 0.4, "RPBE": 0.02}, "agreement": "The slab's 3 methods with dispersion agree on the sign, and span 0.04 eV, or 9% of r²SCAN+rVV10's value.", "zero_point_term_to_add_eV": {"r²SCAN+rVV10": -0.06}}], "rate_constants": {"about": "log₁₀ of rates in s⁻¹ over one saddle at one site, by harmonic transition-state theory. Each takes its method's energies, and r²SCAN+rVV10's quantum vibrations of the atoms that the zero-point terms cover, with those under 50 cm⁻¹ raised to that. The spread is that of the methods with dispersion. It isn't the whole error, since tunnelling, other paths, anharmonic motion and the other atoms' entropy are left out. None is given where a barrier is too low for the theory, or from a molecule that the method binds by under 3kT. They haven't been checked against measurements, and aren't rates of growth or etching.", "tables": [{"of": "From the gas over the saddle. It's for a free site and an ideal gas at 1 Torr, and holds while adsorbed molecules mostly desorb again. None is given where they would mostly fill the site.", "rates": [{"celsius": 100, "log10_per_second": {"r²SCAN+rVV10": 5.0, "HSE06-D3(BJ)": 3.8, "rev-vdW-DF2": null, "RPBE": 2.9}}, {"celsius": 200, "log10_per_second": {"r²SCAN+rVV10": 4.6, "HSE06-D3(BJ)": 3.7, "rev-vdW-DF2": null, "RPBE": 3.0}}, {"celsius": 300, "log10_per_second": {"r²SCAN+rVV10": 4.5, "HSE06-D3(BJ)": 3.7, "rev-vdW-DF2": null, "RPBE": 3.1}}, {"celsius": 400, "log10_per_second": {"r²SCAN+rVV10": 4.4, "HSE06-D3(BJ)": 3.7, "rev-vdW-DF2": null, "RPBE": 3.2}}]}, {"of": "From the path's start over the saddle. The molecule can desorb instead, so this doesn't rank gases by how readily they react. Another stretch of the step rises by more than this barrier, so the whole step can be slower.", "rates": [{"celsius": 100, "log10_per_second": {"r²SCAN+rVV10": 10.2, "HSE06-D3(BJ)": 9.6, "rev-vdW-DF2": null, "RPBE": null}}, {"celsius": 200, "log10_per_second": {"r²SCAN+rVV10": 10.8, "HSE06-D3(BJ)": 10.4, "rev-vdW-DF2": null, "RPBE": null}}, {"celsius": 300, "log10_per_second": {"r²SCAN+rVV10": 11.2, "HSE06-D3(BJ)": 10.8, "rev-vdW-DF2": null, "RPBE": null}}, {"celsius": 400, "log10_per_second": {"r²SCAN+rVV10": 11.5, "HSE06-D3(BJ)": 11.2, "rev-vdW-DF2": null, "RPBE": null}}]}, {"of": "Backwards from the path's end over the saddle. The molecule can desorb instead, so this doesn't rank gases by how readily they react.", "rates": [{"celsius": 100, "log10_per_second": {"r²SCAN+rVV10": 0.9, "HSE06-D3(BJ)": -0.2, "rev-vdW-DF2": 2.7, "RPBE": null}, "spread_in_decades": 2.9}, {"celsius": 200, "log10_per_second": {"r²SCAN+rVV10": 3.4, "HSE06-D3(BJ)": 2.6, "rev-vdW-DF2": 4.8, "RPBE": null}, "spread_in_decades": 2.2}, {"celsius": 300, "log10_per_second": {"r²SCAN+rVV10": 5.0, "HSE06-D3(BJ)": 4.3, "rev-vdW-DF2": 6.2, "RPBE": null}, "spread_in_decades": 1.9}, {"celsius": 400, "log10_per_second": {"r²SCAN+rVV10": 6.2, "HSE06-D3(BJ)": 5.6, "rev-vdW-DF2": 7.2, "RPBE": null}, "spread_in_decades": 1.6}]}]}, "notes": ["A separate search over sites and conformers found no product of this equation alone that lies more than 0.05 eV below this path's.", "HSE06-D3(BJ)'s exact exchange is on VASP's coarser grid (PRECFOCK = Fast). "], "states": {"about": "All of these are r²SCAN+rVV10's, unless a key names another method. An atom's number is its place in the cell, and a bonded neighbour is any atom within about 1.3 times the sum of the covalent radii, which at a saddle can be a mere contact. Energies count from the surface before the step, with any arriving gas far away. An imaginary wavenumber is from DFT's curvature along a direction that the optimiser's model gave, so its size is roughly a lower limit. Stiff vibrations are the harmonic ones above 1300 cm⁻¹, of the atoms around the reacting bonds alone. An atom's moment is that within its Voronoi cell. A slab's gap and edges are those of the whole thin slab at its k-points, surface states and underside included, so they aren't the material's own. Where a molecule has no bound empty level, its LUMO is a state of its box. The dipole is the whole cell's, and is positive where its positive end is on top. Bader's charges are from VASP's smooth valence density, in basins that critic2 found, and in tests lay up to 0.23 e from those of our DFT code (about 6% of Si's, and 10% of H's). ", "in_order": [{"state": "the surface before the step", "is": "a minimum", "lengths_Å": {"C152–H156": 1.1}, "bonded_neighbours_Å": {"C152": "H155 1.09, H154 1.09, H156 1.10, C153 1.54", "H156": "C152 1.10"}, "bader_charges_e": {"C152": 0.08, "H156": -0.04}, "gap_eV": {"r²SCAN+rVV10": 4.18, "HSE06-D3(BJ)": 4.92}, "band_edges_from_the_vacuum_eV": {"r²SCAN+rVV10": {"highest_filled": -5.56, "lowest_empty": -1.38}, "HSE06-D3(BJ)": {"highest_filled": -6.21, "lowest_empty": -1.29}}, "dipole_e_Å": -0.14}, {"state": "the arriving gas", "is": "a molecule of NH₂", "stiff_vibrations_per_cm": [1527, 3339, 3430], "bonded_neighbours_Å": {"N159": "H160 1.03, H161 1.03"}, "bader_charges_e": {"N159": -0.76}, "moments_muB": {"molecule": 1.0, "N159": 0.86}, "homo_lumo_gap_eV": {"r²SCAN+rVV10": 3.94, "HSE06-D3(BJ)": 5.16}}, {"state": "the path's start", "is": "a minimum", "energy_eV": -0.41, "lengths_Å": {"N159–H156": 3.14, "C152–H156": 1.1}, "bonded_neighbours_Å": {"C152": "H155 1.09, H154 1.09, H156 1.10, C153 1.53", "H156": "C152 1.10", "N159": "H160 1.03, H161 1.03"}, "bader_charges_e": {"C152": 0.06, "H156": -0.04, "N159": -0.9, "sum over the atoms from the gas": -0.05}, "moments_muB": {"cell": 1.0, "N159": 0.79}, "gap_eV": {"r²SCAN+rVV10": 1.69, "HSE06-D3(BJ)": 2.74}, "dipole_e_Å": -0.08}, {"state": "the saddle", "is": "a saddle", "energy_eV": -0.1, "lengths_Å": {"N159–H156": 1.49, "C152–H156": 1.21}, "angles_deg": {"C152–H156–N159": 172}, "imaginary_wavenumber_per_cm": 535, "bonded_neighbours_Å": {"C152": "H155 1.09, H154 1.09, H156 1.21, C153 1.50", "H156": "C152 1.21", "N159": "H161 1.03, H160 1.03"}, "bader_charges_e": {"C152": -0.04, "H156": 0.18, "N159": -0.97}, "moments_muB": {"cell": 1.0, "N159": 0.52, "C152": 0.19}, "gap_eV": {"r²SCAN+rVV10": 1.8, "HSE06-D3(BJ)": 2.7}, "dipole_e_Å": 0.0}, {"state": "the path's end", "is": "a minimum", "energy_eV": -1.1, "lengths_Å": {"N159–H156": 1.02, "C152–H156": 2.99}, "bonded_neighbours_Å": {"C152": "H155 1.08, H154 1.08, C153 1.46", "H156": "N159 1.02", "N159": "H160 1.01, H156 1.02, H161 1.02"}, "bader_charges_e": {"C152": -0.12, "H156": 0.43, "N159": -1.28}, "moments_muB": {"cell": 1.0, "C152": 0.61}, "gap_eV": {"r²SCAN+rVV10": 2.38, "HSE06-D3(BJ)": 3.03}, "dipole_e_Å": -0.12}, {"state": "the surface after the step", "is": "a minimum", "stiff_vibrations_per_cm": [1409, 1455, 2917, 3035, 3132, 3226], "bonded_neighbours_Å": {"C152": "H154 1.08, H155 1.08, C153 1.47"}, "bader_charges_e": {"C152": -0.09}, "moments_muB": {"cell": 1.0, "C152": 0.61}, "gap_eV": {"r²SCAN+rVV10": 2.41, "HSE06-D3(BJ)": 3.06}, "band_edges_from_the_vacuum_eV": {"r²SCAN+rVV10": {"highest_filled": -4.02, "lowest_empty": -1.6}, "HSE06-D3(BJ)": {"highest_filled": -4.46, "lowest_empty": -1.4}}, "dipole_e_Å": -0.21}, {"state": "the leaving gas", "is": "a molecule of NH₃", "lengths_Å": {"N159–H156": 1.01}, "stiff_vibrations_per_cm": [1663, 1665, 3451, 3571, 3576], "bonded_neighbours_Å": {"H156": "N159 1.01", "N159": "H156 1.01, H161 1.01, H160 1.01"}, "bader_charges_e": {"H156": 0.4, "N159": -1.22}, "homo_lumo_gap_eV": {"r²SCAN+rVV10": 6.21, "HSE06-D3(BJ)": 6.75}}]}, "structures": {"about": "Positions in Å of the reacting groups and the atoms that hold them, with the vacuum along +z. The slab is periodic in its plane, so two bonded atoms may be printed a cell apart. The minima and saddles are r²SCAN+rVV10's.", "the path's start": "C152 1.19 4.61 21.79; C153 0.60 5.49 20.68; H154 1.49 3.62 21.42; H155 2.06 5.06 22.27; H156 0.46 4.41 22.59; N159 -2.09 3.85 20.85; H160 -1.87 4.24 21.77; H161 -2.92 4.37 20.53", "the saddle": "C152 1.07 4.54 21.73; C153 0.59 5.43 20.62; H154 1.85 3.81 21.49; H155 1.34 5.06 22.65; H156 0.15 3.79 21.98; N159 -0.97 2.82 22.10; H160 -0.48 2.10 22.66; H161 -1.50 3.33 22.81", "the path's end": "C152 1.28 4.60 21.65; C153 0.63 5.46 20.66; H154 1.22 3.52 21.59; H155 1.87 5.02 22.46; H156 -1.68 4.26 21.50; N159 -2.44 3.65 21.20; H160 -2.88 3.29 22.03; H161 -3.13 4.22 20.71"}, "run_times": ["search for the lowest product with the learned potential PET-MAD and D3(BJ), 2 runs (161 to 166 atoms): 719 to 1,016 s each on 16 vCPUs (AMD EPYC, Intel Xeon).", "first guesses at the step's saddles with the learned potential PET-MAD and D3(BJ) (166 atoms): 902 s on 16 vCPUs (AMD EPYC).", "relaxations with a learned potential, and not DFT (158 atoms): 67 s on one shared H100.", "checks of the proposed structures with the learned potential PET-MAD and D3(BJ) (166 atoms): 46 s on 8 vCPUs (AMD EPYC).", "r²SCAN+rVV10 relaxation in VASP, with the learned potential PET-MAD choosing the steps, 11 runs (144 to 158 atoms): 242 to 2,128 s each on 32 vCPUs (AMD EPYC, Intel Xeon).", "r²SCAN+rVV10 single point in VASP, after a rough start in RPBE, 14 runs (144 to 161 atoms): 190 to 653 s each on 32 vCPUs (AMD EPYC, Intel Xeon).", "r²SCAN+rVV10 relaxation of a molecule in VASP, with the learned potential PET-MAD choosing the steps, 4 runs (3 to 22 atoms): 71 to 2,821 s each on 8 vCPUs (AMD EPYC, Intel Xeon).", "r²SCAN+rVV10 single point of a molecule in VASP, after a rough start in RPBE, 3 runs (3 to 22 atoms): 75 to 290 s each on 8 vCPUs (AMD EPYC, Intel Xeon).", "r²SCAN+rVV10 search for saddles and their ends in VASP, with the learned potential PET-MAD choosing the steps (161 atoms): 10,254 s on 32 vCPUs (AMD EPYC).", "rev-vdW-DF2 single point of a molecule in VASP, after a rough start in RPBE, 2 runs (3 to 4 atoms): 44 to 164 s each on 8 vCPUs (AMD EPYC, Intel Xeon).", "RPBE single point of a molecule in VASP, after a rough start in RPBE, 2 runs (3 to 4 atoms): 26 to 84 s each on 8 vCPUs (AMD EPYC, Intel Xeon).", "HSE06-D3(BJ) single point of a molecule in VASP, after a rough start in RPBE, 2 runs (3 to 4 atoms): 32 to 76 s each on 8 vCPUs (AMD EPYC, Intel Xeon).", "rev-vdW-DF2 single point in VASP, after a rough start in RPBE, 5 runs (157 to 161 atoms): 241 to 263 s each on 16 vCPUs (AMD EPYC).", "RPBE single point in VASP, after a rough start in RPBE, 5 runs (157 to 161 atoms): 149 to 421 s each on 16 vCPUs (AMD EPYC, Intel Xeon).", "HSE06-D3(BJ) single point in VASP, after a rough start in RPBE, 5 runs (157 to 161 atoms): 417 to 1,603 s each on 32 vCPUs (AMD EPYC, Intel Xeon).", "r²SCAN+rVV10 force constants by finite differences in VASP, 5 runs (157 to 161 atoms): 2,313 to 6,786 s each on 32 vCPUs (AMD EPYC, Intel Xeon).", "r²SCAN+rVV10 force constants by finite differences in VASP, 2 runs (3 to 4 atoms): 762 to 2,277 s each on 8 vCPUs (AMD EPYC, Intel Xeon)."]}